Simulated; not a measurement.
{"formula": "YScBr3", "space_group": "C2/m", "property": "refractive index and optical absorption", "method": {"name": "r²SCAN+rVV10 by independent particles, moved to HSE06's gap, without excitons, local fields, phonons or spin–orbit coupling", "program": "dft", "known_error": "In our tests on 54 crystals with direct gaps over 1.2 eV, it missed the refractive index measured below the gap by 3% on average, while Abbe numbers were about a quarter too high, and absorption near the edge was often only half the measured."}, "notes": ["Local fields would lower the index and the absorption most for light polarised perpendicular to its layers. In our tests on four layered semiconductors, that index less the one within the layers was 0.2 to 0.6 too high, so a large birefringence may be half the real one, and a small one many times too small or of the wrong sign.", "The onsets share the error of HSE06's gap. In our tests on 150 semiconductors to which it gave 1 to 4 eV, HSE06 missed the measured gap by 0.3 eV on average, and was up to about 1 eV too narrow in ionic ones.", "Coordinates of k are in the reciprocal axes of the conventional cell."], "caution": "The crystal's structure or ground state is in some doubt; see the notes after the results.", "structure": {"cell": {"a": 16.587, "b": 3.738, "c": 10.658, "beta": 120.86}, "sites": [["Y", "4i", 0.1318, 0, 0.2826], ["Sc", "4i", 0.4262, 0, 0.0421], ["Br", "4i", 0.0481, 0, 0.7471], ["Br", "4i", 0.2154, 0, 0.1115], ["Br", "4i", 0.3402, 0, 0.4871]], "relaxed_in": "r²SCAN+rVV10", "starting_structure": "a calculated one from the Alexandria database"}, "values": {"refractive_index_at_long_wavelengths": 2.73, "electronic_permittivity": 7.45, "refractive_index_at_589_nm": 1.9, "refractive_index_at_589_nm_by_polarisation": {"along b": 2.08, "nearly perpendicular to the ab plane": 1.91, "at 7° from a": 2.07}, "birefringence_at_long_wavelengths": 0.167, "birefringence_at_589_nm": 0.167, "abbe_number": null, "onset_of_direct_absorption_at_1_per_μm_eV": 1.25, "onset_above_band_gap_eV": 0.19, "onset_of_direct_absorption_at_10_per_μm_eV": 1.32, "direct_absorption_at_589_nm_per_μm": 36, "efficiency_of_an_ideal_solar_cell_0.5_μm_thick_by_direct_absorption_percent": 26.7}, "ground_state": {"method": "r²SCAN+rVV10", "program": "dft", "energy_above_hull_meV_per_atom": 22, "magnetic_order": "none"}, "notes_on_the_results": {"notes": ["Every transition is moved up by 0.32 eV, which makes the least direct gap 1.22 eV, as in HSE06. The band gap in HSE06 is 1.06 eV, and without phonons nothing is absorbed between the two.", "The transition across r²SCAN+rVV10's least direct gap, at a point near k = (0, 0.38, 0), is weak: its Kane energy 2|p|²/m is 0.02 eV, as a mean over polarisations. No transition at that point up to 3.0 eV higher has a mean Kane energy of 1 eV. But absorption is strong just above that gap, so the transition across the least direct gap doesn't describe the edge.", "The polarisations' onsets lie close together: their spread, from where one reaches 1 per μm to where all do, is 0.03 eV.", "Up to 8 eV, the mean ε₂, smoothed by 0.1 eV, has peaks of 7.7 at 1.5 eV, 8.0 at 1.9 eV and 3.7 at 4.8 eV.", "Light of 589 nm lies above the direct gap, so the index there is the real part of a complex one, which we haven't tested and which can change fast with the wavelength. The mean index doesn't rise from 656 nm to 486, where it is 3.31 and 1.84, so it has no Abbe number.", "Sunlight (AM1.5G) offers 45.2 mA/cm² above the band gap of 1.06 eV, of which a film 500 nm thick on a mirror, with no reflection at its front, absorbs 38.0 by direct transitions. With only the radiative loss of a perfect absorber with that gap, a film's efficiency would be 26.7%.", "The remaining notes are on the crystal's structure and ground state.", "At its size, the gap in r²SCAN+rVV10 is typically 20 to 40% too narrow, by our tests, and can be under half the real one."]}, "run_times": {"this_property": ["HSE06 single point with band energies (10 atoms, 81 k-points, bands at 9 k-points): 22 s on 16 vCPUs (Intel Xeon).", "r²SCAN+rVV10 single point with independent-particle optics (10 atoms, 120 k-points, 114 bands, k·p interpolation between the k-points): 1.9 min on 4 vCPUs (Intel Xeon).", "r²SCAN+rVV10 single point with independent-particle optics (10 atoms, 120 k-points, 1 k-point for the optics, 36 empty bands): 53 s on 4 vCPUs (Intel Xeon).", "Together these used 17 vCPU-minutes."]}}